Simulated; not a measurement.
{"formula": "Ti3InN", "space_group": "Cmmm", "property": "surface energy and work function", "of": {"face": "(1 1 0)", "terminations": ["Ti, with Ti at 0.50 Å and InN at 1.52 Å beneath it as cut", "Ti, with InN at 0.51 Å beneath it as cut"]}, "method": {"name": "r²SCAN on a slab", "program": "dft", "known_error": "In our r²SCAN tests on four faces of Fe and Ni, work functions were 0.25 to 1.0 eV too low, and Fe's mean surface energy matched measurement; other magnets' are untested."}, "notes": ["The slab was started in the crystal's magnetic order, and no other was tried at the face.", "The surface stress is rough: in our test on one face of a metal, it went from 0.8 to 1.9 N/m with the mesh and the thickness.", "The cut breaks 22.4 Ti–Ti (2.88 to 3.25 Å), 17.9 Ti–In (2.87 to 3.26 Å) and 4.5 Ti–N (2.14 Å) bonds per nm², for the two new faces together.", "The slab's two sides differ, so its energy and stress are their means, and any pair of numbers is in the order of the terminations.", "The slab is bare and stoichiometric. A learned potential (PET-OMat) chose its cut and starting positions, from which r²SCAN relaxed it, with its middle held. A reconstruction may have been missed, and no other thickness was tried."], "caution": "The crystal's structure or ground state is in some doubt; see the notes after the results.", "structure": {"cell": {"a": 8.454, "b": 11.688, "c": 3.09}, "sites": [["Ti", "4i", 0, 0.2788, 0], ["Ti", "8q", 0.2129, 0.139, 0.5], ["In", "2a", 0, 0, 0], ["In", "2c", 0.5, 0, 0.5], ["N", "4e", 0.25, 0.25, 0]], "relaxed_in": "r²SCAN", "starting_structure": "a calculated one from the Alexandria database", "slab": {"atoms": 20, "thickness_A": 13.7, "surface_cell": {"a": 3.09, "b": 7.21, "gamma": 90.0}}}, "values": {"mean_surface_energy_J_per_m2": 1.75, "work_function_eV": [3.85, 3.96], "mean_tensile_surface_stress_averaged_over_directions_N_per_m": 1.4, "outer_atoms_move_out_from_slab_middle_A": [{"Ti": -0.14}, {"Ti": -0.23}]}, "ground_state": {"method": "r²SCAN", "program": "dft", "energy_above_hull_meV_per_atom": 37, "magnetic_order": "ferromagnetic", "kind_of_order_is_decided_in_this_method": false}, "notes_on_the_results": {"notes": ["The remaining notes are on the crystal's structure and ground state.", "The crystal lies 37 meV per atom above another structure of this formula, one from OQMD in space group Cmcm.", "DFT often gives a metal weak moments that the real one lacks, so this one's may not be real."]}, "run_times": {"this_property": ["The learned potential PET-OMat, first guess at the structure, which DFT may not use (10 atoms): 11 s on 4 vCPUs (AMD EPYC).", "The learned potential PET-OMat, screening and relaxations of candidate slabs, 3 runs (at most 96 atoms): from 57 s (1 face) to 3.1 min (12 faces) on 16 vCPUs (AMD EPYC), summing to 5.1 min.", "r²SCAN relaxation in a fixed cell, 4 runs (spin-polarised, cell with vacuum): from 91 s (30 atoms, 48 k-points, 6 steps) to 9.9 min (20 atoms, 60 k-points, 5 steps) on 16 vCPUs, summing to 18 min.", "r²SCAN single point, 12 runs (spin-polarised): from 70 s (10 atoms, 1,512 k-points) to 7.5 min (20 atoms, 864 k-points) on 16 vCPUs, summing to 34 min.", "Together these used 15 vCPU-hours.", "These runs were for 4 cuts of its faces together."]}}